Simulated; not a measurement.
{"material": "amorphous SiO₂/largely crystalline HfO₂ with an oxide layer of 75% Li and 25% Ca", "family": "dipole layers between amorphous silica and largely crystalline hafnia", "design": {"dopant": "Li", "codopant": "Ca", "share": 25}, "added_cations_1e14_per_cm2": {"Ca": 1.81, "Li": 5.44}, "method": "Learned potentials made this structure. NEP89 quenched the two films, and PET-MAD relaxed them, and then, with every mass set to 25 u, melted the middle of the stack at 5000 K, held it at 3200 K for 4.5 ps, cooled it to 1400 K in 9 ps and then to 100 K, and relaxed it. r²SCAN at 500 eV (PAW, Γ point, dipole correction) then relaxed it for up to 12 steps, towards 0.12 eV/Å. Atoms tagged 0 stayed where the potentials put them, and those tagged 2 moved as one body. The undoped stacks' and crystalline oxides' values were calculated beforehand in the DFT code, with the same PAW files. A threshold shift is the vacuum step of a blank, which is the same stack with a layer of HfO₂, less this stack's.", "check_against_measurements": "This method missed its check: for six elements, differences between mean shifts were 0.32 V off, where 0.25 was allowed and predicting no change gives 0.44. That supports a large change's direction, and not its size. The other quantities are unchecked. No measured shift was compared for Ca. No measured shift was compared for Li.", "limits": "There is no silicon channel, gate metal or fixed charge, and the layer was put at the interface by hand. The potentials have no explicit long-range electrostatics. PET-MAD's energies favour large dipoles more than r²SCAN's do, so it probably exaggerates differences between layers. The slab's free faces can set its gap. The melt's height is fixed by an assumed volume for each oxide, which the added thickness mostly repeats.", "note": "This is one small glass. Its step scatters from glass to glass by 0.6 to 1.2 V, depending on the layer, so only the mean of many is a prediction. A state's shares are as the DFT code divides it among the atoms, and another division would give other shares.", "zero_of_the_shifts": "The blank only adds HfO₂ to HfO₂, which should shift nothing, yet its vacuum step lies 0.26 ± 0.05 V from that of the stack with no layer, for an unknown cause. So the zero of these shifts is unsure by about that much, and those from the blank were mostly more negative than the measured ones.", "threshold_shift_of_all_cells_V": {"mean": -0.872, "standard_error": 0.086, "cells": 127, "mean_from_the_stack_with_no_layer": -0.613}, "r2SCAN": {"vacuum_step_hafnia_less_silica_eV": 0.227, "slab_gap_eV": 4.088, "highest_filled_state_shares": {"O": 0.94, "Si": 0.0, "Hf": 0.05, "Ca": 0.0, "Li": 0.01}, "lowest_empty_state_shares": {"O": 0.69, "Si": 0.27, "Hf": 0.01, "Ca": 0.0, "Li": 0.03}, "threshold_shift_V": -2.133, "largest_force_left_eV_per_angstrom": 0.075, "dopants": {"Ca": {"effective_coordination_number": 4.61, "oxygen_bond_angstrom": 2.364, "share_of_its_oxygens_on_Si": 0.5, "share_of_its_oxygens_on_Hf": 0.75}, "Li": {"effective_coordination_number": 3.06, "oxygen_bond_angstrom": 1.984, "share_of_its_oxygens_on_Si": 0.5, "share_of_its_oxygens_on_Hf": 0.56}}, "Si_O_Si_bridges": 41, "oxygens_on_one_Si": 14, "O_O_bonds": 0}, "structure_from_the_learned_potentials": {"cell_angstrom": [10.5, 10.5, 28.0], "elements": "O O O O O Si O Si O O O O Si O Si O Si O Si O O O O Si O Si Si Si O Si O O O Si O Si Si O Si Si O O Si O O Si O Si O O O O O O O Si Si O O O O Si O O O O O O Si O O Si O Hf O O O O Hf Hf O O Hf O O Hf O O Hf O Hf O O O O O Hf O Hf O O O O O O O Hf O O O Hf Hf Hf O O Hf O Hf Hf O O O Hf Hf Hf O O O O O O Hf Hf Hf O O Hf O O O O O O Hf O Ca Li O Li O Ca Li O Li O Li Li", "tags": "0001011101010110011000000001011011100000001011011100110001011111101111011222212112112211212122221211222212212112211212122211112221121112111112121111111111111", "positions_angstrom": [[1.98, 3.914, 8.107], [7.871, 2.614, 8.224], [5.545, 5.747, 6.728], [5.021, 7.436, 10.323], [4.013, 0.08, 6.148], [3.021, 1.54, 11.557], [2.664, 7.463, 11.649], [0.214, 5.123, 12.003], [9.98, 6.447, 5.347], [9.769, 9.158, 12.749], [4.756, 4.007, 8.496], [6.811, 0.195, 12.749], [0.583, 4.335, 8.836], [6.437, 9.449, 10.56], [3.442, 7.107, 10.306], [0.914, 9.46, 9.086], [7.845, 2.907, 6.609], [1.763, 1.681, 12.525], [2.479, 9.877, 9.424], [8.814, 4.104, 6.088], [8.344, 1.584, 5.774], [6.611, 7.559, 8.406], [1.002, 4.284, 5.693], [5.262, 9.753, 6.764], [1.362, 9.98, 6.572], [8.335, 0.04, 6.296], [10.143, 5.045, 6.187], [9.156, 7.927, 11.918], [5.351, 8.254, 6.141], [7.357, 6.211, 15.658], [9.128, 8.126, 10.338], [2.798, 0.661, 8.4], [6.818, 5.436, 11.952], [6.421, 9.211, 12.192], [4.447, 1.409, 12.368], [9.176, 7.733, 5.985], [5.084, 4.227, 6.927], [10.095, 8.07, 7.282], [2.203, 3.553, 6.518], [0.196, 9.522, 7.637], [6.27, 3.27, 6.359], [4.989, 9.603, 8.351], [5.844, 1.488, 13.187], [9.394, 0.018, 7.551], [8.876, 1.113, 10.4], [4.077, 4.007, 9.964], [2.123, 1.965, 6.213], [2.622, 6.636, 13.067], [7.517, 7.989, 12.502], [5.351, 3.714, 10.882], [6.756, 10.362, 6.636], [8.835, 9.25, 5.367], [3.352, 5.494, 10.043], [0.54, 5.012, 17.278], [10.26, 2.956, 9.009], [2.582, 0.539, 6.801], [6.294, 7.138, 6.858], [2.963, 8.295, 9.264], [7.734, 7.048, 6.177], [5.457, 4.983, 18.839], [8.067, 3.611, 10.565], [6.805, 3.902, 11.534], [6.022, 7.167, 15.452], [10.212, 3.762, 12.722], [2.852, 0.056, 10.823], [10.331, 5.324, 7.789], [3.083, 2.797, 10.47], [0.481, 5.099, 10.303], [8.777, 2.478, 9.604], [6.766, 2.801, 12.797], [3.7, 4.014, 6.11], [5.766, 8.547, 9.396], [9.314, 1.61, 14.907], [1.95, 7.501, 21.126], [5.447, 0.818, 22.653], [0.199, 1.131, 20.827], [5.446, 3.625, 22.591], [1.638, 2.986, 15.292], [8.95, 2.251, 21.121], [5.545, 1.426, 16.837], [7.071, 5.153, 14.494], [1.947, 0.818, 22.648], [3.848, 3.713, 18.515], [2.173, 7.641, 14.211], [5.451, 8.878, 22.599], [5.45, 7.502, 21.13], [4.094, 5.972, 13.322], [2.004, 2.826, 18.962], [3.7, 10.167, 22.225], [0.367, 7.918, 16.927], [0.201, 10.169, 22.223], [7.146, 5.728, 17.194], [3.699, 1.132, 20.833], [8.95, 6.066, 22.651], [5.445, 6.064, 22.653], [7.203, 8.91, 20.648], [2.093, 1.315, 16.744], [0.199, 6.384, 20.831], [8.764, 1.338, 16.934], [2.002, 7.839, 19.077], [1.948, 6.065, 22.646], [3.699, 6.385, 20.831], [1.946, 3.625, 22.586], [7.199, 6.386, 20.838], [3.753, 2.535, 16.882], [3.693, 3.655, 20.636], [0.197, 4.914, 22.215], [4.12, 10.495, 17.025], [0.199, 8.905, 20.645], [8.817, 6.866, 15.629], [0.089, 3.538, 18.534], [3.695, 4.915, 22.217], [5.448, 2.251, 21.124], [7.038, 0.229, 17.232], [5.515, 2.402, 18.843], [7.201, 10.168, 22.229], [5.224, 7.796, 18.922], [1.948, 2.25, 21.117], [3.532, 9.021, 18.455], [1.952, 8.876, 22.595], [8.948, 3.627, 22.59], [0.194, 3.656, 20.632], [0.501, 2.314, 13.951], [5.027, 6.501, 17.406], [0.317, 9.052, 18.552], [8.786, 2.398, 18.888], [7.197, 3.659, 20.638], [7.199, 1.136, 20.839], [8.951, 8.877, 22.603], [3.519, 5.211, 17.238], [1.717, 0.126, 15.234], [7.197, 4.916, 22.222], [7.21, 3.962, 18.531], [9.627, 6.434, 17.463], [9.155, 7.696, 18.968], [8.954, 0.819, 22.65], [5.95, 6.538, 13.323], [1.873, 10.371, 18.266], [8.99, 4.901, 18.752], [3.696, 7.903, 16.833], [9.43, 10.233, 17.851], [3.708, 8.909, 20.643], [0.209, 2.019, 17.231], [8.95, 7.504, 21.131], [5.199, 8.566, 13.017], [3.698, 9.183, 14.985], [9.356, 9.926, 9.943], [9.753, 6.425, 12.266], [2.03, 4.704, 16.123], [7.23, 2.884, 16.747], [0.303, 8.745, 14.793], [9.76, 6.885, 9.187], [5.629, 1.441, 14.774], [7.499, 3.273, 14.711], [1.622, 5.393, 12.765], [8.767, 0.438, 12.226], [7.682, 9.47, 18.681]]}, "structure_after_r2SCAN": {"cell_angstrom": [10.5, 10.5, 28.0], "elements": "O O O O O Si O Si O O O O Si O Si O Si O Si O O O O Si O Si Si Si O Si O O O Si O Si Si O Si Si O O Si O O Si O Si O O O O O O O Si Si O O O O Si O O O O O O Si O O Si O Hf O O O O Hf Hf O O Hf O O Hf O O Hf O Hf O O O O O Hf O Hf O O O O O O O Hf O O O Hf Hf Hf O O Hf O Hf Hf O O O Hf Hf Hf O O O O O O Hf Hf Hf O O Hf O O O O O O Hf O Ca Li O Li O Ca Li O Li O Li Li", "tags": "0001011101010110011000000001011011100000001011011100110001011111101111011222212112112211212122221211222212212112211212122211112221121112111112121111111111111", "positions_angstrom": [[1.98, 3.914, 8.107], [7.871, 2.614, 8.224], [5.545, 5.747, 6.728], [5.026, 7.603, 10.357], [4.013, 0.08, 6.148], [3.158, 1.554, 11.405], [2.604, 7.657, 11.432], [0.326, 5.295, 11.987], [9.98, 6.447, 5.347], [9.935, 9.37, 12.363], [4.756, 4.007, 8.496], [7.035, 0.485, 12.555], [0.583, 4.335, 8.836], [6.582, 9.606, 10.395], [3.468, 7.189, 10.187], [0.914, 9.46, 9.086], [7.845, 2.907, 6.609], [1.904, 1.727, 12.358], [2.508, 9.847, 9.372], [8.814, 4.104, 6.088], [8.344, 1.584, 5.774], [6.611, 7.559, 8.406], [1.002, 4.284, 5.693], [5.262, 9.753, 6.764], [1.362, 9.98, 6.572], [8.335, 0.04, 6.296], [10.143, 5.045, 6.187], [9.252, 8.053, 11.719], [5.351, 8.254, 6.141], [7.78, 6.79, 15.193], [9.182, 8.189, 10.141], [2.798, 0.661, 8.4], [6.794, 5.704, 11.678], [6.618, 9.509, 12.022], [4.614, 1.485, 12.17], [9.176, 7.733, 5.985], [5.084, 4.227, 6.927], [10.095, 8.07, 7.282], [2.203, 3.553, 6.518], [0.196, 9.522, 7.637], [6.27, 3.27, 6.359], [4.989, 9.603, 8.351], [6.006, 1.716, 12.992], [9.394, 0.018, 7.551], [8.935, 1.215, 10.458], [4.098, 4.074, 9.944], [2.123, 1.965, 6.213], [2.652, 7.055, 12.954], [7.654, 8.242, 12.357], [5.358, 3.827, 10.882], [6.756, 10.362, 6.636], [8.835, 9.25, 5.367], [3.414, 5.574, 10.0], [0.89, 5.567, 16.779], [10.26, 2.956, 9.009], [2.582, 0.539, 6.801], [6.294, 7.138, 6.858], [2.984, 8.281, 9.054], [7.734, 7.048, 6.177], [5.948, 5.606, 18.348], [8.092, 3.765, 10.456], [6.842, 4.143, 11.4], [6.387, 7.669, 15.067], [10.433, 3.911, 12.705], [2.973, 0.03, 10.752], [10.331, 5.324, 7.789], [3.145, 2.819, 10.353], [0.58, 5.148, 10.277], [8.78, 2.528, 9.604], [6.864, 3.097, 12.709], [3.7, 4.014, 6.11], [5.837, 8.615, 9.374], [9.664, 1.583, 14.569], [2.406, 8.11, 20.695], [5.903, 1.427, 22.222], [0.655, 1.74, 20.396], [5.902, 4.234, 22.16], [2.18, 3.473, 14.97], [9.406, 2.86, 20.69], [5.95, 1.98, 16.554], [7.396, 5.654, 14.13], [2.403, 1.427, 22.218], [4.305, 4.39, 18.098], [2.291, 8.239, 13.94], [5.907, 9.487, 22.168], [5.906, 8.111, 20.699], [4.136, 6.41, 13.236], [2.443, 3.38, 18.434], [4.156, 10.776, 21.794], [0.735, 8.461, 16.505], [0.657, 10.778, 21.792], [7.72, 6.316, 16.745], [4.155, 1.741, 20.402], [9.406, 6.674, 22.22], [5.901, 6.673, 22.222], [7.659, 9.519, 20.217], [2.583, 1.985, 16.52], [0.655, 6.993, 20.4], [9.142, 1.781, 16.583], [2.452, 8.396, 18.64], [2.404, 6.674, 22.216], [4.155, 6.994, 20.4], [2.402, 4.234, 22.155], [7.655, 6.995, 20.407], [4.268, 3.225, 16.489], [4.149, 4.264, 20.205], [0.653, 5.523, 21.784], [4.404, 11.193, 16.78], [0.655, 9.514, 20.214], [9.2, 7.52, 15.109], [0.493, 4.122, 18.074], [4.151, 5.524, 21.786], [5.904, 2.859, 20.693], [7.388, 0.736, 16.964], [5.968, 3.03, 18.467], [7.657, 10.777, 21.798], [5.681, 8.421, 18.495], [2.404, 2.859, 20.686], [3.941, 9.629, 18.083], [2.408, 9.485, 22.164], [9.404, 4.235, 22.159], [0.65, 4.265, 20.202], [0.937, 2.474, 13.93], [5.458, 7.152, 16.978], [0.748, 9.574, 18.137], [9.217, 2.978, 18.465], [7.653, 4.268, 20.207], [7.655, 1.745, 20.408], [9.407, 9.486, 22.172], [3.912, 5.896, 16.87], [1.979, 0.794, 14.983], [7.653, 5.524, 21.791], [7.671, 4.535, 18.103], [9.974, 6.991, 17.008], [9.58, 8.232, 18.547], [9.41, 1.428, 22.219], [6.019, 6.891, 13.057], [2.23, 10.954, 17.943], [9.434, 5.474, 18.366], [4.164, 8.579, 16.415], [9.816, 10.76, 17.548], [4.164, 9.517, 20.212], [0.548, 2.631, 16.709], [9.406, 8.113, 20.7], [5.34, 8.933, 12.8], [3.876, 9.827, 14.605], [9.776, 10.048, 10.309], [9.777, 6.549, 12.128], [2.451, 5.278, 15.667], [7.638, 3.383, 16.296], [0.399, 9.368, 14.481], [9.806, 6.889, 9.098], [5.732, 1.599, 14.545], [7.829, 3.84, 14.343], [1.652, 5.777, 12.808], [9.013, 0.817, 12.38], [8.084, 9.954, 18.306]]}, "run_times": ["melt and quench of 2 cells with the learned potential PET-MAD, 64 runs (157 atoms): 1,968 to 5,883 s each on 4 vCPUs (AMD EPYC, Intel Xeon).", "r²SCAN relaxation, 127 runs (157 atoms): 94 to 970 s each on 16 vCPUs (AMD EPYC, Intel Xeon).", "HSE06 single point, 4 runs (157 atoms): 369 to 795 s each on 16 vCPUs (AMD EPYC, Intel Xeon)."]}